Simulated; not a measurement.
{"formula": "La5Sn2Ge", "space_group": "Pbam", "property": "relaxed structure and formation energy", "method": {"name": "r²SCAN", "program": "dft", "known_error": "On alloys and other crystals with few anions or none in our tests, it missed measured formation enthalpies by 0.05 eV per atom and volumes by 1.5% on average. Its competing phases and elements may have used any of our builds. Put on one zero, their energies agreed within 0.13 meV per atom in nine of ten, but about one magnetic run in fifty ended in another state."}, "notes": ["A learned potential took the relaxation's first steps, and DFT finished it. No distortion of lower symmetry was looked for, except any that an order of spins or orbitals brings, so the crystal may be unstable against one.", "The values with spin–orbit coupling rest on a further run, with no atom moved and the spins started along c. All the others leave it out.", "The hull is built from a list of measured and predicted phases of these elements, in the same method. Most of those were relaxed by a learned potential and then loosely by DFT, which in a few left the potential's cell as it was.", "The states at the Fermi level are averaged over about 0.1 eV.", "A label such as La1 counts that element's sites, in the structure's order.", "The formation energy is relative to double hcp La, grey Sn and diamond Ge.", "r²SCAN puts grey tin, the reference for Sn, about 0.1 eV per atom too far below white tin, the metal (against the real difference in Mehl et al., arXiv:2010.07168). So a metal's formation energy can be about 0.1 eV too high for each Sn atom, as our fit to measured intermetallics also finds, with a wide scatter. That changes its energy above the hull only where elemental Sn is a competing phase.", "r²SCAN can give a metal moments that are too large, or that the real one lacks, and can choose the wrong order."], "caution": "Some of these results are doubtful; see the notes after them.", "values": {"formation_energy_eV_per_atom": -0.842, "energy_above_hull_meV_per_atom": 20, "cohesive_energy_eV_per_atom": 4.6, "band_gap_eV": 0.0, "states_at_fermi_level_per_eV_per_atom": 0.52, "unenhanced_sommerfeld_coefficient_mJ_per_K2_per_mol_of_atoms": 1.24, "density_g_per_cm3": 6.22, "volume_Å3_per_atom": 33.54, "magnetic_order": "ferromagnetic", "kind_of_order_is_decided_in_this_method": false, "net_moment_μB_per_formula_unit": 2.73, "formation_energy_with_spin_orbit_eV_per_atom": -0.845, "band_gap_with_spin_orbit_eV": 0.0, "states_at_fermi_level_with_spin_orbit_per_eV_per_atom": 0.53, "dimensions_of_bonding": 3, "is_polar": false, "nearest_neighbours_Å": {"La–Ge": 3.0, "La–Sn": 3.35}, "neighbours": {"La1": "4 Sn at 3.35 Å and 8 La (4 at 3.63, 2 at 4.02 and 2 at 4.07 Å)", "La2": "1 Ge at 3.00 Å, 4 Sn (2 at 3.40 and 2 at 3.45 Å) and 4 La (2 at 4.01, 1 at 4.02 and 1 at 4.07 Å)", "La3": "2 Ge at 3.07 Å (103° apart), 3 Sn (1 at 3.50, 1 at 3.56 and 1 at 3.68 Å) and 5 La (2 at 3.63, 1 at 3.84 and 2 at 4.01 Å)", "Sn": "9 La at 3.35 to 3.68 Å", "Ge": "6 La (2 at 3.00 and 4 at 3.07 Å) [octahedron, angles 77 to 103°]"}, "lowest_mixture_of_other_formulas": [{"formula": "La5Sn3", "space_group": "P6_3/mcm", "share_of_atoms": 0.667, "formation_energy_eV_per_atom": -0.832, "structure_is_from": "the Materials Project"}, {"formula": "La4Ge3", "space_group": "I-43d", "share_of_atoms": 0.194, "formation_energy_eV_per_atom": -0.974, "structure_is_by_analogy": true}, {"formula": "La7Ge3", "space_group": "P6_3mc", "share_of_atoms": 0.139, "formation_energy_eV_per_atom": -0.696, "structure_is_from": "Alexandria"}], "energy_above_that_mixture_meV_per_atom": -2}, "structure": {"cell": {"a": 8.533, "b": 13.103, "c": 4.8}, "sites": [["La", "2a", 0, 0, 0], ["La", "4g", 0.1466, 0.2918, 0], ["La", "4h", 0.1986, 0.5687, 0.5], ["Sn", "4h", 0.0768, 0.8286, 0.5], ["Ge", "2c", 0, 0.5, 0]], "relaxed_in": "r²SCAN", "before_relaxation": {"source": "a calculated one from the Alexandria database", "space_group": "Pbam", "cell": {"a": 8.527, "b": 12.972, "c": 4.809}, "sites": [["La", "2a", 0, 0, 0], ["La", "4g", 0.1493, 0.2891, 0], ["La", "4h", 0.1979, 0.5681, 0.5], ["Sn", "4h", 0.0762, 0.8279, 0.5], ["Ge", "2c", 0, 0.5, 0]]}}, "notes_on_the_results": {"notes": ["Another state ties with parallel spins, which are shown by convention.", "The crystal lies 20 meV per atom above another structure of this formula, one built by analogy with a form of La₅TcSn₂, in space group Pnma. That structure has a formation energy of −0.862 eV per atom and 33.3 Å³ per atom, and is listed with 32 atoms in its primitive cell. On its own mesh of k-points, that structure's gap is zero in r²SCAN.", "The relaxed crystal is itself among the listed phases, one from Alexandria.", "The magnetic order is undecided, since the lowest states are too close to rank with confidence."]}, "run_times": {"relaxation_and_ground_state": ["The learned potential PET-MAD, first guess at the structure, which DFT may not use (16 atoms): 14 s on 4 vCPUs (AMD EPYC).", "r²SCAN single point, 2 runs (16 atoms): 31 s (96 k-points, light settings) and 44 s (24 k-points, spin-polarised) on 4 vCPUs (AMD EPYC).", "r²SCAN single point, 21 runs (spin-polarised): from 19 s (16 atoms, 96 k-points, light settings) to 2.1 min (32 atoms, 48 k-points, light settings) on 16 vCPUs, summing to 23 min.", "r²SCAN relaxation, 5 runs (spin-polarised): from 50 s (16 atoms, 72 k-points, 5 steps) to 3.8 min (32 atoms, 48 k-points, 6 steps) on 16 vCPUs (AMD EPYC), summing to 11 min.", "r²SCAN single point with band energies (16 atoms, 160 k-points, bands at 114 k-points, spin-polarised): 62 s on 16 vCPUs (AMD EPYC).", "r²SCAN single point with density of states (16 atoms, 54 k-points, 432-point k-mesh for the density of states, spin-polarised): 53 s on 16 vCPUs (AMD EPYC).", "r²SCAN+SOC single point with density of states (16 atoms, 54 k-points, 432-point k-mesh for the density of states): 4.0 min on 16 vCPUs (AMD EPYC).", "Together these used 11 vCPU-hours."]}}